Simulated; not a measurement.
{"formula": "CaSi2O5", "space_group": "C2/c", "property": "surface energy and band edges", "of": {"face": "(1 0 0)", "termination": "O, with O at 0.59 Å and CaSi2O at 1.15 Å beneath it as cut"}, "method": {"name": "r²SCAN on a slab, with HSE06 for the band edges that are marked so", "program": "dft", "known_error": "In our tests on ten faces, ionisation energies were on average 0.4 eV off in HSE06 and 0.8 in r²SCAN, and up to 1.1 and 1.7 too low (MgO), and seven faces' affinities 0.3 and 0.4 eV off on average, and up to 0.9 and 1.2; the surface energy is untested."}, "notes": ["The band edges are the crystal's own, and leave out the face's states in the gap.", "The cut breaks 7.3 Ca–O (2.37 Å) and 7.3 Si–O (1.86 Å) bonds per nm², for the two new faces together.", "The slab is bare and stoichiometric. A learned potential (PET-OMat) chose its cut and starting positions, from which r²SCAN relaxed it, with its middle held. A reconstruction may have been missed.", "The remaining notes are on the crystal's structure and ground state.", "The gap in r²SCAN is typically 20 to 30% too narrow, by our tests."], "structure": {"cell": {"a": 6.355, "b": 8.393, "c": 6.561, "beta": 113.35}, "sites": [["Ca", "4e", 0, 0.3286, 0.25], ["Si", "4a", 0, 0, 0], ["Si", "4e", 0, 0.6858, 0.25], ["O", "4e", 0, 0.0593, 0.25], ["O", "8f", 0.0958, 0.2003, 0.6037], ["O", "8f", 0.1977, 0.4332, 0.9129]], "relaxed_in": "r²SCAN", "starting_structure": "a guess, made by putting other elements into another crystal's structure, and relaxing or resizing it with learned potentials", "slab": {"atoms": 96, "thickness_A": 17.5, "surface_cell": {"a": 6.56, "b": 8.39, "gamma": 90.0}}}, "values": {"surface_energy_J_per_m2": 0.6, "ionisation_energy_eV": 6.98, "electron_affinity_eV": 1.15, "ionisation_energy_hse06_eV": 7.8, "electron_affinity_hse06_eV": 0.85, "gap_at_face_eV": 5.03, "filled_surface_states_above_valence_top_eV": 0.23, "empty_surface_states_below_conduction_bottom_eV": 0.58, "tensile_surface_stress_averaged_over_directions_N_per_m": 2.7, "outer_atoms_move_out_from_slab_middle_A": {"O": -0.12}}, "ground_state": {"method": "r²SCAN", "program": "dft", "energy_above_hull_meV_per_atom": 61, "magnetic_order": "none"}, "notes_on_the_results": {"notes": ["The remaining notes are on the crystal's structure and ground state.", "The crystal's relaxation began in space group P-1 with 16 atoms in the primitive cell, and ended within 0.03 Å of the higher symmetry of space group C2/c."]}, "run_times": {"this_property": ["The learned potential PET-OMat, first guess at the structure, which DFT may not use (16 atoms): 9 s on 4 vCPUs (Intel Xeon).", "The learned potential PET-OMat, screening and relaxations of candidate slabs, 3 runs (at most 128 atoms): from 3.3 min (1 face) to 22 min (15 faces) on 16 vCPUs, summing to 30 min.", "r²SCAN relaxation in a fixed cell, 6 runs (cell with vacuum): from 20 s (48 atoms, 12 k-points, 6 steps) to 50 s (96 atoms, 6 k-points, 7 steps) on 16 vCPUs, summing to 3.0 min.", "r²SCAN single point, 9 runs (cell with vacuum): from 8 s (48 atoms, 6 k-points) to 44 s (96 atoms, 9 k-points) on 16 vCPUs, summing to 3.2 min.", "r²SCAN single point, 3 runs (16 atoms): from 15 s (81 k-points) to 18 s (96 k-points) on 4 vCPUs (Intel Xeon), summing to 50 s.", "r²SCAN single point with band energies, 3 runs (cell with vacuum): from 70 s (80 atoms, 16 k-points, bands at 29 k-points) to 1.9 min (96 atoms, 9 k-points, bands at 20 k-points) on 16 vCPUs, summing to 4.5 min.", "r²SCAN single point with band energies, 2 runs (16 atoms, bands at 1 k-point): 11 s (45 k-points) and 11 s (48 k-points) on 4 vCPUs (Intel Xeon).", "HSE06 single point with band energies (16 atoms, 45 k-points, bands at 1 k-point): 9 s on 16 vCPUs (AMD EPYC).", "HSE06 single point, 3 runs (cell with vacuum): from 41 s (64 atoms, 4 k-points) to 53 s (48 atoms, 6 k-points) on 16 vCPUs, summing to 2.4 min.", "Together these used 12 vCPU-hours.", "These runs were for 3 cuts of its faces together."]}}